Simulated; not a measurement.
{"formula": "Cu3N", "space_group": "Pm-3m", "property": "orbital make-up of the electronic states", "method": {"name": "r²SCAN, with Löwdin's projections of the states", "program": "our DFT code", "known_error": "In our tests on 61 crystals, our DFT code and VASP agreed within 0.05 eV on a centre and 1 point on a share nine times in ten, but another choice of orbitals often changes a share by 10 to 60% of itself, and typically moves a centre by 0.1 eV, or by 0.3 for an early metal's d and 0.7 for a metal's p."}, "notes": ["Our DFT code projects the states on free atoms' orbitals, made orthogonal by Löwdin's method, and our own script averages over energy, so counts and shares are approximate.", "A shell's centre is the mean energy of the middle 80% of its filled states, over all its element's atoms, and its marks are the means around their 10% and 90% points. Its count includes its share of the bonds, so a formally empty shell has one too.", "What a shell has below the lowest energy that is counted, as in the 2s bands of N, O and F, is left out, so its count can be short.", "Energies are from the valence-band top, and states are counted down to −12 eV. A shell may have gaps between its marks, so its centre is a mean and needn't be a level. Weight in a distant band can pull a mark far out, and the centre too.", "The shares of the highest filled and the lowest empty state are means over any states that are degenerate with them. Those within 0.3 eV can differ, since a flatter band nearby can outweigh that state."], "caution": "Some of these results are doubtful; see the notes after them.", "values": {"filled_shells": {"Cu 3d": {"electrons_per_atom": 9.6, "centre_eV": -2.85, "lower_mark_eV": -4.4, "upper_mark_eV": -1.7}, "N 2p": {"electrons_per_atom": 4.6, "centre_eV": -5.99, "lower_mark_eV": -7.9, "upper_mark_eV": -1.1}}, "shares_within_0.3_eV_of_the_valence_band_top_percent": {"Cu 3d": 57, "N 2p": 24, "the rest": 19}, "shares_within_0.3_eV_of_the_conduction_band_bottom_percent": {"Cu 3d": 7, "N 2p": 2, "the rest": 91}, "shares_of_the_highest_filled_state_percent": {"Cu 3d": 57, "N 2p": 23, "the rest": 21}, "shares_of_the_lowest_empty_state_percent": {"Cu 3d": 5, "the rest": 95}}, "structure": {"cell": {"a": 3.787}, "sites": [["Cu", "3c", 0, 0.5, 0.5], ["N", "1b", 0.5, 0.5, 0.5]], "relaxed_in": "r²SCAN", "starting_structure": "a measured one from the Crystallography Open Database"}, "ground_state": {"method": "r²SCAN", "program": "our DFT code", "energy_above_hull_meV_per_atom": 242, "magnetic_order": "none"}, "notes_on_the_results": {"notes": ["The rest of the states lies in shells that aren't named, such as most elements' outer s, or in no orbital, as between the atoms. At the conduction-band bottom it is so large that the named shells are a poor description. Most metals' empty p shells aren't projected on, so their neighbours' counts and shares take in part of that weight.", "The remaining notes are on the crystal's structure and ground state.", "Learned potentials relaxed some other structures of this formula and put them higher, and DFT didn't calculate them, so one may still be lower.", "In r²SCAN, a gap as narrow as this crystal's is often half the real one, or less."]}, "run_times": {"this_property": ["Our DFT code, r²SCAN single point with density of states (4 atoms, 8×8×8 k-mesh, 15×15×15 k-mesh for the density of states): 4 s on 4 vCPUs (AMD EPYC)."]}}